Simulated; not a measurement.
{"formula": "C7H19Cl2CuN3", "space_group": "P-1", "property": "effective masses", "method": {"name": "r²SCAN+rVV10 without spin–orbit coupling or phonons, as the bare bands' conductivity masses, averaged over each edge's carriers at 300 K", "program": "The DFT code and BoltzTraP2 26.3.1"}, "notes": ["A carrier's mass is the harmonic mean over directions.", "The distance to the next band is the least at one k-point, among the states within 0.1 eV of the edge.", "The moments are held in their order, which a real crystal may have lost at 300 K. Another order, even of nearly the same energy, can halve or double a heavy mass.", "Values are capped at 50 mₑ. A heavier mass is only rough, and the interpolation's noise can make it far too light.", "The remaining notes are on the crystal's structure and ground state.", "r²SCAN binds monovalent Cu in halides too weakly against divalent Cu and the metal, by 0.3 to 0.5 eV for each Cu atom in our tests against measurement. So it makes the real CuCl, CuBr and CuI unstable, and halides with less Cu too stable.", "Without a U, the gap in r²SCAN+rVV10 of a compound with moments on an open d shell can be several times too narrow.", "r²SCAN+rVV10 can choose the wrong magnetic order, or give one to a crystal that really has none."], "caution": "Some of these results are doubtful; see the notes after them.", "values": {"electron_mass_mₑ": "over 50", "electron_masses_by_direction_mₑ": {"at 26° from the normal to the bc plane": "over 50", "at 6° from [1−1−1]": "over 50", "at 11° from [01−1]": "over 50"}, "electron_density_of_states_mass_mₑ": 19, "effective_density_of_conduction_states_at_300_K_per_cm3": 2.1e+21, "distance_to_the_next_conduction_band_of_its_spin_eV": 0.0, "hole_mass_mₑ": 48, "hole_masses_by_direction_mₑ": {"at 9° from a": 29, "at 9° from the normal to the ac plane": 44, "at 4° from the normal to the ab plane": "over 50"}, "hole_density_of_states_mass_mₑ": 11, "effective_density_of_valence_states_at_300_K_per_cm3": 9.6e+20, "distance_to_the_next_valence_band_of_its_spin_eV": 0.0}, "structure": {"cell": {"a": 6.567, "b": 9.222, "c": 9.341, "alpha": 96.27, "beta": 102.92, "gamma": 90.46}, "sites": [["N", "2i", 0.1744, 0.0994, 0.4271], ["N", "2i", 0.211, 0.3354, 0.2376], ["N", "2i", 0.2566, 0.0861, 0.023], ["H", "2i", 0.0082, 0.3643, 0.474], ["H", "2i", 0.0141, 0.0918, 0.4003], ["H", "2i", 0.0445, 0.5265, 0.8109], ["H", "2i", 0.0617, 0.6901, 0.9344], ["H", "2i", 0.1059, 0.6983, 0.7561], ["H", "2i", 0.1076, 0.0915, 0.9598], ["H", "2i", 0.1424, 0.3395, 0.928], ["H", "2i", 0.1755, 0.1903, 0.6438], ["H", "2i", 0.2255, 0.4431, 0.6044], ["H", "2i", 0.2258, 0.0017, 0.4612], ["H", "2i", 0.2581, 0.5291, 0.3825], ["H", "2i", 0.2963, 0.5225, 0.1526], ["H", "2i", 0.2998, -0.018, 0.0008], ["H", "2i", 0.391, 0.4124, 0.9335], ["H", "2i", 0.3954, 0.1539, 0.8569], ["H", "2i", 0.4139, 0.2097, 0.5875], ["H", "2i", 0.4494, 0.3948, 0.4214], ["H", "2i", 0.4528, 0.8111, 0.9596], ["H", "2i", 0.499, 0.399, 0.2036], ["Cu", "2i", 0.2564, 0.1062, 0.2368], ["C", "2i", 0.0136, 0.6436, 0.8191], ["C", "2i", 0.1787, 0.3624, 0.507], ["C", "2i", 0.2439, 0.2139, 0.5518], ["C", "2i", 0.2817, 0.4117, 0.3896], ["C", "2i", 0.3059, 0.341, 0.9876], ["C", "2i", 0.3349, 0.4063, 0.1475], ["C", "2i", 0.3892, 0.1892, 0.9713], ["Cl", "2i", 0.1847, 0.8464, 0.2043], ["Cl", "2i", 0.3537, 0.8694, 0.6685]], "relaxed_in": "r²SCAN+rVV10", "starting_structure": "a measured one from the Crystallography Open Database"}, "ground_state": {"method": "r²SCAN+rVV10", "program": "dft", "energy_above_hull_meV_per_atom": 120, "magnetic_order": "antiferromagnetic"}, "notes_on_the_results": {"notes": ["Electrons: 100 mₑ at 26° from the normal to the bc plane, 160 at 6° from [1−1−1] and 800 at 11° from [01−1], with a harmonic mean of 170. Their density-of-states mass, with all bands and valleys, is 18.9 mₑ. At the edge's own wavevector, the next band of its spin lies 0.01 eV higher. Among the states within 0.1 eV of the edge, that vertical distance falls to zero.", "Holes: 28.9 mₑ at 9° from a, 44.1 at 9° from the normal to the ac plane and 190 at 4° from the normal to the ab plane, with a harmonic mean of 48.0. Their density-of-states mass, with all bands and valleys, is 11.3 mₑ. At the edge's own wavevector, the next band of its spin lies 0.04 eV lower. Among the states within 0.1 eV of the edge, that vertical distance falls to zero.", "The gap of these bands, 1.50 eV, is well under HSE06's, 3.38, but HSE06 can overstate the gaps of such compounds, so either may be the nearer.", "The magnetic cell is twice as large as the crystal's primitive cell. That folds the bands, so the next band can be the same one, brought from another wavevector.", "A check of the slopes at some points suggests that the interpolation makes the electrons about 10% too heavy.", "A check of the slopes at some points suggests that the interpolation makes the holes about 11% too heavy.", "The remaining notes are on the crystal's structure and ground state.", "Its volume ends 5% smaller than in the measured structure from which it began. The calculation leaves out thermal and zero-point expansion."], "on_the_method": {"known_error": "We have no test on magnets or on crystals of molecules or on bands as narrow as its electrons' and holes', whose masses depend strongly on the functional, and whose real carriers often hop as small polarons."}}, "run_times": {"this_property": ["r²SCAN+rVV10 single point with band energies, 7 runs (128 atoms, 40 k-points, spin-polarised): from 54 s (bands at 32 k-points) to 7.6 min (bands at 160 k-points) on 16 vCPUs, summing to 24 min.", "BoltzTraP2, band interpolation and Boltzmann transport (128 atoms, 12 bands, 32 irreducible k-points): 4 s on 4 vCPUs (AMD EPYC).", "Together these used 6.5 vCPU-hours."]}}